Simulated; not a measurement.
{"formula": "GdPdHg", "space_group": "P-62m", "property": "orbital make-up of the electronic states", "method": {"name": "r²SCAN, with Löwdin's projections of the states", "program": "our DFT code", "known_error": "In our tests on 61 crystals, our DFT code and VASP agreed within 0.05 eV on a centre and 1 point on a share nine times in ten, but another choice of orbitals often changes a share by 10 to 60% of itself, and typically moves a centre by 0.1 eV, or by 0.3 for an early metal's d and 0.7 for a metal's p."}, "notes": ["Our DFT code projects the states on free atoms' orbitals, made orthogonal by Löwdin's method, and our own script averages over energy, so counts and shares are approximate.", "A shell's centre is the mean energy of the middle 80% of its filled states, over all its element's atoms, and its marks are the means around their 10% and 90% points. Its count includes its share of the bonds, so a formally empty shell has one too.", "r²SCAN puts Gd's filled 4f states about 3 eV too high, and its empty ones too low.", "Energies are from the Fermi level, and states are counted down to −12 eV, or −17 for Gd 5d and Hg 5d. A shell may have gaps between its marks, so its centre is a mean and needn't be a level. Weight in a distant band can pull a mark far out, and the centre too.", "Densities of states are of both spins, and are converged to about 5%, except beside narrow peaks and in dips. Those at the Fermi level are averaged over about 0.1 eV, so beside a steep edge they take in its tail.", "The rest of the states lies in shells that aren't named, such as most elements' outer s, or in no orbital, as between the atoms. Most metals' empty p shells aren't projected on, so their neighbours' counts and shares take in part of that weight.", "The d shell of Gd is wide enough to take in part of the neighbours' states, so its weight in the filled states and at the Fermi level can be too high.", "These states are calculated without spin–orbit coupling, which would split Gd 4f and Hg 5d.", "The remaining notes are on the crystal's structure and ground state.", "r²SCAN can choose the wrong magnetic order in a metal."], "structure": {"cell": {"a": 7.707, "c": 3.82}, "sites": [["Gd", "3f", 0.3971, 0, 0], ["Pd", "1a", 0, 0, 0], ["Pd", "2d", "1/3", "2/3", 0.5], ["Hg", "3g", 0.732, 0, 0.5]], "relaxed_in": "r²SCAN", "starting_structure": "a calculated one from the Open Quantum Materials Database"}, "values": {"filled_shells": {"Gd 5d": {"electrons_per_atom": 2.2, "centre_eV": -2.43, "lower_mark_eV": -6.4, "upper_mark_eV": -0.3}, "Gd 4f": {"electrons_per_atom": 7.1, "centre_eV": -5.73, "lower_mark_eV": -5.8, "upper_mark_eV": -5.7}, "Pd 4d": {"electrons_per_atom": 9.4, "centre_eV": -3.15, "lower_mark_eV": -4.3, "upper_mark_eV": -2.3}, "Hg 5d": {"electrons_per_atom": 9.9, "centre_eV": -7.77, "lower_mark_eV": -8.0, "upper_mark_eV": -7.1}}, "states_at_the_fermi_level_per_eV_per_atom": 0.63, "mean_states_per_eV_per_atom_in_ranges_from_the_fermi_level": {"−1.5 to 0 eV": 0.43, "−0.3 to 0 eV": 0.56, "0 to 0.3 eV": 0.67, "0 to 1.5 eV": 1.78}, "shares_at_the_fermi_level_percent": {"Gd 5d": 51, "Pd 4d": 7, "Gd 4f": 3, "Hg 5d": 1, "the rest": 37}, "states_at_the_fermi_level_per_eV_per_atom_of_its_element": {"Gd 5d": 0.97, "Gd 4f": 0.062, "Pd 4d": 0.14, "Hg 5d": 0.02}}, "ground_state": {"method": "r²SCAN", "program": "our DFT code", "energy_above_hull_meV_per_atom": 0, "magnetic_order": "ferromagnetic"}, "notes_on_the_results": {"notes": ["Within 1.5 eV of the Fermi level the density of states, per eV and atom and averaged over about 0.1 eV, is highest (8.65) at +1.40 eV. Within 1.5 eV of the Fermi level it is lowest (0.31) at −1.10 eV."]}, "run_times": {"this_property": ["Our DFT code, r²SCAN single point with density of states (9 atoms, 324 k-points, 1,700-point k-mesh for the density of states, spin-polarised): 82 s on 16 vCPUs (AMD EPYC)."]}}